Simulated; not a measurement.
{"formula": "CuAu7", "space_group": "Fm-3m", "property": "plasma frequency and Fermi velocity", "method": {"name": "r²SCAN", "program": "The DFT code and BoltzTraP2 26.3.1", "known_error": "In our tests on 28 metals, its plasma frequencies missed the measured ones by 13% in the median and were mostly too high, most of all in the magnets Fe and FeSn, at 1.7 and 2.6 times the measured."}, "notes": ["BoltzTraP2 interpolated the bands from 145 irreducible k-points. The sums over the Fermi surface are at 300 K, without spin–orbit coupling. The plasma frequency is Drude's, unscreened. All electrons are taken to have one mean free path λ, which isn't calculated. Correlations that make electrons heavier are left out."], "structure": {"cell": {"a": 8.146}, "sites": [["Cu", "4a", 0, 0, 0], ["Au", "4b", 0.5, 0.5, 0.5], ["Au", "24d", 0, 0.25, 0.25]], "relaxed_in": "r²SCAN", "starting_structure": "a calculated one from the Alexandria database"}, "values": {"plasma_frequency_eV": 8.56, "rms_fermi_velocity_1e5_m_per_s": 13.1, "resistivity_times_mean_free_path_1e-16_ohm_m2": 9.35}, "ground_state": {"method": "r²SCAN", "program": "dft", "energy_above_hull_meV_per_atom": 22, "magnetic_order": "none"}, "notes_on_the_results": {"notes": ["On their own k-mesh, these sums have 0.27 states per eV and atom at the Fermi level."]}, "run_times": {"this_property": ["r²SCAN single point with band energies, 3 runs (8 atoms, 7×7×7 k-mesh): from 11 s (bands at 29 k-points) to 13 s (bands at 72 k-points) on 4 vCPUs (AMD EPYC), summing to 36 s.", "r²SCAN single point with band energies, 2 runs (8 atoms, 7×7×7 k-mesh, bands at 320 k-points): 12 to 13 s each on 16 vCPUs (AMD EPYC).", "BoltzTraP2, band interpolation and Boltzmann transport, 3 runs (8 atoms, 4 bands): from 11 s (145 irreducible k-points) to 14 s (72 irreducible k-points) on 4 vCPUs (AMD EPYC), summing to 37 s.", "Together these used 12 vCPU-minutes."]}}